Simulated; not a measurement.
{"formula": "RbLuBeF6", "space_group": "P2_1/m", "property": "band gap", "method": {"name": "HSE06, without phonons or spin–orbit coupling, but for the values that name the coupling", "program": "dft"}, "notes": ["The change that spin–orbit coupling makes to the gap is from HSE06 made self-consistent with it.", "Coordinates of k are in the reciprocal axes of the conventional cell.", "The remaining notes are on the crystal's structure and ground state.", "r²SCAN puts Lu's filled 4f levels above fluorine's 2p band, so a fluoride's gap can be too narrow in r²SCAN. In our tests two Lu fluorides' gaps lay 1.2 to 1.3 eV under those with Y in place of Lu, against 0.2 to 0.3 in HSE06."], "values": {"band_gap_eV": 9.81, "gap_type": "indirect", "valence_top_at": "zone-boundary point k = (0.5, 0, −0.5)", "conduction_bottom_at": "Γ", "least_direct_gap_eV": 9.92, "least_direct_gap_at": "Γ", "band_gap_with_spin_orbit_eV": 9.78, "least_direct_gap_with_spin_orbit_eV": 9.89}, "structure": {"cell": {"a": 6.404, "b": 5.753, "c": 7.11, "beta": 113.95}, "sites": [["Rb", "2e", 0.083, 0.25, 0.216], ["Lu", "2e", 0.3927, 0.25, 0.8224], ["Be", "2e", 0.7683, 0.25, 0.5358], ["F", "2e", 0.573, 0.25, 0.6083], ["F", "2e", 0.9999, 0.25, 0.7288], ["F", "4f", 0.2428, 0.5329, 0.5974], ["F", "4f", 0.3237, 0.5012, 0.0291]], "relaxed_in": "r²SCAN", "starting_structure": "a calculated one from the Materials Project"}, "ground_state": {"method": "r²SCAN", "program": "dft", "energy_above_hull_meV_per_atom": 0, "band_gap_eV": 7.89, "magnetic_order": "none"}, "notes_on_the_results": {"on_the_method": {"known_error": "In our tests on 19 halides to which it gave over 6 eV, HSE06 was 2 eV narrower than the measured gap on average."}}, "run_times": {"this_property": ["HSE06 single point with band energies (18 atoms, 24 k-points, bands at 4 k-points): 14 s on 16 vCPUs (AMD EPYC).", "r²SCAN+SOC single point with band energies (18 atoms, 30 k-points, with a search for the band edges over many further k-points): 16 s on 16 vCPUs (AMD EPYC).", "HSE06+SOC single point with band energies (18 atoms, 24 k-points, bands at 1 k-point): 49 s on 32 vCPUs (AMD EPYC).", "Together these used 34 vCPU-minutes."]}}